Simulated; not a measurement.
{"formula": "ScAlF6", "space_group": "Fm-3m", "property": "infrared spectrum", "method": {"name": "r²SCAN, from the harmonic vibrations at Γ and the Born charges", "program": "dft", "known_error": "In our tests of r²SCAN on 200 measured infrared and Raman lines of 41 crystals, half of the frequencies were within 1.6% and nine in ten within 7%, soft ones worst, but no intensity was compared with a measurement."}, "notes": ["By symmetry, the optical modes are A1g + Eg + T2g, seen in Raman spectra alone; 3T1u, seen in infrared spectra alone; and T1g + T2u, seen in neither.", "Only a few kinds of bond are examined in naming a mode's motion, so it may also stretch others.", "The lines are at their harmonic, transverse frequencies, and a negative one is imaginary. Stability away from Γ wasn't calculated. Intensities are areas, averaged over directions and for a mole of the formula as it's written. A relative one has the largest as 100, and is null where symmetry forbids the line. Only the main shares of the kinetic energy are given.", "The remaining notes are on the crystal's structure and ground state.", "The gap of a halide in r²SCAN is typically 25 to 35% too narrow, by our tests."], "caution": "Some of these results are doubtful; see the notes after them.", "values": {"infrared_active_lines": 3, "strongest_line_cm-1": null, "as_calculated_for_the_unstable_structure": {"strongest_line_cm-1": 584, "its_intensity_km_per_mol": 2389, "total_intensity_km_per_mol": 3584, "highest_polar_longitudinal_frequency_cm-1": 751, "lines": [{"frequency_cm-1": -36, "symmetry": "T1g", "relative_intensity": null, "raman_active": false, "kinetic_energy": "F 100%"}, {"frequency_cm-1": 193, "symmetry": "T2u", "relative_intensity": null, "raman_active": false, "kinetic_energy": "F 100%"}, {"frequency_cm-1": 261, "symmetry": "T1u", "relative_intensity": 50, "raman_active": false, "kinetic_energy": "F 53%, Sc 41%"}, {"frequency_cm-1": 313, "symmetry": "T2g", "relative_intensity": null, "raman_active": true, "kinetic_energy": "F 100%"}, {"frequency_cm-1": 478, "symmetry": "Eg", "relative_intensity": null, "raman_active": true, "kinetic_energy": "F 100%", "motion": "stretches Al–F"}, {"frequency_cm-1": 481, "symmetry": "T1u", "relative_intensity": 0, "raman_active": false, "kinetic_energy": "Al 51%, Sc 33%, F 16%"}, {"frequency_cm-1": 584, "symmetry": "T1u", "relative_intensity": 100, "raman_active": false, "kinetic_energy": "F 69%, Al 29%", "motion": "stretches Al–F"}, {"frequency_cm-1": 686, "symmetry": "A1g", "relative_intensity": null, "raman_active": true, "kinetic_energy": "F 100%", "motion": "stretches Al–F"}]}}, "structure": {"cell": {"a": 7.626}, "sites": [["Sc", "4a", 0, 0, 0], ["Al", "4b", 0.5, 0.5, 0.5], ["F", "24e", 0.2636, 0, 0]], "relaxed_in": "r²SCAN", "starting_structure": "a calculated one, made by putting other elements into a structure from the Materials Project or the Crystallography Open Database and relaxing it with the learned potential PET-OMat"}, "ground_state": {"method": "r²SCAN", "program": "dft", "energy_above_hull_meV_per_atom": 0, "magnetic_order": "none"}, "notes_on_the_results": {"notes": ["No line or strength counts as a value, since the structure is unstable.", "The Born charges, as means over directions and each element's atoms, are 3.56 for Sc, 3.30 for Al and −1.14 for F. A line's dipole needn't follow from the mean Born charges, since their principal values run from −2.04 to −0.69 for F. A flat surface's strongest phonon polariton, at which the permittivity is −1, lies at 695 cm⁻¹.", "An imaginary frequency means that in r²SCAN the crystal would distort along that vibration. Moving the atoms along the vibration at 36i cm⁻¹ would lower the space group to I4/m, R-3 or C2/m, or further, depending on how its components are combined."]}, "run_times": {"this_property": ["r²SCAN DFPT Γ-point phonons, permittivity and Born charges with their ground state (8 atoms, 5×5×5 k-mesh, further k-points of its own for the field's response): 23 s on 4 vCPUs (AMD EPYC)."]}}